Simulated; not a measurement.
{"formula": "Ni2O3", "space_group": "Ia-3", "property": "orbital make-up of the electronic states", "method": {"name": "r²SCAN+U (U = 2.4 eV on Ni), with Löwdin's projections of the states", "program": "our DFT code", "known_error": "In our tests on eleven compounds of Cr to Ni, VASP's U, which acts on other orbitals than our DFT code's, gave the d states 1 to 9 points more of the valence edge, in one made the lowest empty state another band's, and moved the d states' centre up by up to 0.4 eV and the anion's p down by up to 0.6 in the five where those were compared, while another choice of orbitals often changes a share by 10 to 60% of itself."}, "notes": ["Our DFT code projects the states on free atoms' orbitals, made orthogonal by Löwdin's method, and our own script averages over energy, so counts and shares are approximate.", "A shell's centre is the mean energy of the middle 80% of its filled states, over all its element's atoms, and its marks are the means around their 10% and 90% points. Its count includes its share of the bonds, so a formally empty shell has one too.", "What a shell has below the lowest energy that is counted, as in the 2s bands of N, O and F, is left out, so its count can be short.", "Energies are from the Fermi level, and states are counted down to −12 eV. A shell may have gaps between its marks, so its centre is a mean and needn't be a level. Weight in a distant band can pull a mark far out, and the centre too.", "The U lowers the filled states of the shell that it acts on and raises the empty ones, so these figures depend on its size.", "Densities of states are of both spins, and are converged to about 5%, except beside narrow peaks and in dips. Those at the Fermi level are averaged over about 0.1 eV, so beside a steep edge they take in its tail.", "The rest of the states lies in shells that aren't named, such as most elements' outer s, or in no orbital, as between the atoms. Most metals' empty p shells aren't projected on, so their neighbours' counts and shares take in part of that weight.", "The remaining notes are on the crystal's structure and ground state.", "r²SCAN+U can choose the wrong magnetic order, or give one to a crystal that really has none."], "caution": "The crystal's structure or ground state is in some doubt; see the notes after the results.", "structure": {"cell": {"a": 9.108}, "sites": [["Ni", "8a", 0, 0, 0], ["Ni", "24d", 0.2865, 0, 0.25], ["O", "48e", 0.0886, 0.1341, 0.6414]], "relaxed_in": "r²SCAN+U (U = 2.4 eV on Ni)", "starting_structure": "a guess, made by putting other elements into another crystal's structure, and relaxing or resizing it with learned potentials"}, "values": {"filled_shells": {"Ni 3d": {"electrons_per_atom": 8.0, "centre_eV": -3.74, "lower_mark_eV": -6.3, "upper_mark_eV": -1.7}, "O 2p": {"electrons_per_atom": 5.0, "centre_eV": -3.97, "lower_mark_eV": -6.7, "upper_mark_eV": -1.2}}, "states_at_the_fermi_level_per_eV_per_atom": 0.28, "mean_states_per_eV_per_atom_in_ranges_from_the_fermi_level": {"−1.5 to 0 eV": 0.42, "−0.3 to 0 eV": 0.24, "0 to 0.3 eV": 0.45, "0 to 1.5 eV": 0.27}, "shares_at_the_fermi_level_percent": {"O 2p": 66, "Ni 3d": 31, "the rest": 3}, "states_at_the_fermi_level_per_eV_per_atom_of_its_element": {"Ni 3d": 0.22, "O 2p": 0.3}}, "ground_state": {"method": "r²SCAN+U", "program": "our DFT code", "energy_above_hull_meV_per_atom": 81, "magnetic_order": "ferromagnetic"}, "notes_on_the_results": {"notes": ["Within 1.5 eV of the Fermi level the density of states, per eV and atom and averaged over about 0.1 eV, is highest (0.84) at the lower end of that range. Within 1.5 eV of the Fermi level it is lowest (0.001) at the upper end of that range.", "The remaining notes are on the crystal's structure and ground state.", "Another structure of this formula, one built by analogy with a form of Fe₂O₃, in space group R-3c, lies 25 meV per atom below the crystal.", "The Ni ions lie on a symmetry axis and, by a rough count from the net moment, may have their d level partly filled, and no run started from a Jahn–Teller distortion that alternates from ion to ion. So r²SCAN+U could have missed a gap that needs such a distortion, or an order of the orbitals or charges.", "The electrons with a U may settle in several states, and this is the lowest that a search found in this cell.", "The crystal comes out as a metal with its U, which suits insulators: a U favours moments, and an order of charges or orbitals that would open a gap can be missed."]}, "run_times": {"this_property": ["Our DFT code, r²SCAN+U single point with density of states (40 atoms, 6×6×6 k-mesh, 10×10×10 k-mesh for the density of states, spin-polarised): 2.4 min on 16 vCPUs (AMD EPYC)."]}}